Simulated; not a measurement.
{"formula": "SrCd2ZnF8", "space_group": "P-1", "property": "effective masses", "method": {"name": "r²SCAN without spin–orbit coupling or phonons, as the bare bands' conductivity masses, averaged over each edge's carriers at 300 K", "program": "The DFT code and BoltzTraP2 26.3.1", "known_error": "We have no test on bands as narrow as its holes', whose masses depend strongly on the functional, and whose real carriers often hop as small polarons, while in our tests the electrons' masses of 12 semiconductors were 8% off HSE06's."}, "notes": ["A carrier's mass is the harmonic mean over directions.", "The distance to the next band is the least at one k-point, among the states within 0.1 eV of the edge.", "Coordinates of k are in the reciprocal axes of the conventional cell.", "The remaining notes are on the crystal's structure and ground state.", "The gap of a halide in r²SCAN is typically 25 to 35% too narrow, by our tests."], "structure": {"cell": {"a": 3.87, "b": 5.448, "c": 7.646, "alpha": 86.55, "beta": 89.79, "gamma": 87.78}, "sites": [["Sr", "1a", 0, 0, 0], ["Cd", "2i", 0.4958, 0.4823, 0.2643], ["Zn", "1b", 0, 0, 0.5], ["F", "2i", 0.0178, 0.3065, 0.7493], ["F", "2i", 0.0235, 0.1969, 0.2844], ["F", "2i", 0.463, 0.7666, 0.4823], ["F", "2i", 0.4945, 0.2647, 0.0199]], "relaxed_in": "r²SCAN", "starting_structure": "a calculated one from the Alexandria database"}, "values": {"electron_mass_mₑ": 0.49, "electron_masses_by_direction_mₑ": {"at 11° from [111]": 0.5, "across that direction": 0.48}, "electron_density_of_states_mass_mₑ": 0.48, "effective_density_of_conduction_states_at_300_K_per_cm3": 8.4e+18, "conduction_bottom_at": "Γ", "distance_to_the_next_conduction_band_eV": 2.78, "hole_mass_mₑ": 8.4, "hole_masses_by_direction_mₑ": {"at 22° from [1−10]": 6.5, "at 24° from [110]": 7.5, "at 19° from [111]": 15}, "hole_density_of_states_mass_mₑ": 9.4, "effective_density_of_valence_states_at_300_K_per_cm3": 7.2e+20, "valence_top_at": "near k = (0.36, 0.03, −0.45)", "distance_to_the_next_valence_band_eV": 0.19}, "ground_state": {"method": "r²SCAN", "program": "dft", "energy_above_hull_meV_per_atom": 65, "magnetic_order": "none"}, "run_times": {"this_property": ["r²SCAN single point with band energies, 5 runs (12 atoms, 60 k-points): from 4 s (bands at 246 k-points) to 13 s (bands at 320 k-points) on 16 vCPUs, summing to 47 s.", "r²SCAN single point with band energies (12 atoms, 60 k-points, bands at 1 k-point): 11 s on 4 vCPUs (Intel Xeon).", "BoltzTraP2, band interpolation and Boltzmann transport (12 atoms, 5 bands, 664 irreducible k-points): 15 s on 4 vCPUs (Intel Xeon).", "Together these used 14 vCPU-minutes."]}}